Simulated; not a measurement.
{"material": "amorphous Ti₈₂La₁₈ oxide", "family": "amorphous high-κ oxides", "design": {"base": "Ti", "second": "La", "second_percent": 18, "third": null, "third_percent": 0, "fourth": null, "fourth_percent": 0, "nitrogen": 0}, "nominal_atomic_percent": {"La": 6.19, "O": 65.64, "Ti": 28.18}, "method": "One cell of this glass, which learned potentials quenched from the melt and DFT then relaxed. One cell's values scatter about the glass's. Springs kept the hot anions from pairing. So fast a quench leaves more disorder than a real glass has, and the composition may really crystallise or unmix. VASP then calculated the cells in r²SCAN+rVV10 at one k-point, without spin. A learned potential proposes how the ions follow a strain or a field, and directions in which it slides are pinned. That can leave one cell's modulus a fifth too high. The moduli are Voigt's averages, an upper bound. Neighbours are counted within 1.32 times the cation's usual distance to its three nearest anions, and their means are over the cations. The mean bond length averages each kind of bond's median. The formation energy is from the elements' crystals and molecules, with no correction. The electrons' responses are plain r²SCAN's. The spectrum is of independent electrons on a finer mesh, with the empty bands raised by HSE06's shift. Tauc's line is fitted where α is 30,000 to 200,000 per cm, and no gap is given where it ends well below the cells' lowest transitions. The index is at 633 nm, from ε∞ in a finite field, with that spectrum's dispersion.", "check_against_measurements": {"summary": "Against measurements on dense films and bulk glasses of oxides and oxynitrides, this method's mean error, and its root-mean-square error in a change, were: density 1% low and 5% (45 cases); Young's modulus 18% low and 21% (29 cases); index 1% high and 3% (34 cases); dielectric constant κ 3% low and 37% (76 cases); Tauc gap 13% low and 23% (31 cases, and 1 with no value). Over amorphous materials of all sorts, they were 1% high and 2% for 50 bond lengths, and 1% high and 13% for 53 coordination numbers. No formation energy or thermal conductivity was compared.", "properties": {"density": {"bar": "met", "least_change_taken_as_resolved": "12%"}, "Young's modulus": {"bar": "missed, with an error in a change of 21% (23% among films), against a bar of 11% and 64% for predicting no change", "least_change_taken_as_resolved": "26%"}, "refractive index": {"bar": "missed, with an error in a change of 4.1% among films, against a bar of 3.5% and 19% for predicting no change", "least_change_taken_as_resolved": "7%"}, "dielectric constant κ": {"bar": "missed, with an error in a change of 37% (45% among films), against a bar of 15% and 90% for predicting no change", "least_change_taken_as_resolved": "57%"}, "Tauc gap": {"bar": "missed, with an error in a change of 23%, against a bar of 9% and 39% for predicting no change", "least_change_taken_as_resolved": "26%"}, "mean bond length": {"bar": "missed, with an error in a change of 2.7% among films, against a bar of 2% and 22% for predicting no change", "least_change_taken_as_resolved": "4%"}, "mean coordination number": {"bar": "missed, with an error in a change of 13% (15% among films), against a bar of 10% and 69% for predicting no change", "least_change_taken_as_resolved": "17%"}}}, "atoms_in_the_cell": {"La": 6, "O": 65, "Ti": 28}, "density_g_per_cm3": 4.557, "youngs_modulus_gpa": 131.386, "mean_coordination": 6.235, "mean_bond_length_angstrom": 2.089, "formation_energy_ev_per_atom": -3.414, "static_dielectric_constant": 30.199, "refractive_index": 2.365, "tauc_gap_ev": 3.937, "bulk_modulus_gpa": 119.366, "shear_modulus_gpa": 49.898, "electronic_dielectric_constant": 5.281, "hse06_gap_between_levels_at_gamma_ev": 3.987, "failures": [], "structure_from_the_learned_potential": {"cubic_cell_side_angstrom": 10.54, "positions_angstrom": {"La": [[4.41, 0.912, 5.903], [8.478, 1.747, 3.173], [8.418, 5.825, 5.669], [1.988, 1.706, 1.518], [5.415, 10.101, 2.172], [0.45, 2.987, 5.932]], "O": [[1.353, 8.372, 0.038], [6.611, 8.843, 0.712], [3.367, 5.229, 9.812], [8.65, 3.123, 5.356], [0.366, 6.685, 6.055], [3.693, 8.584, 3.149], [5.429, 7.547, 6.512], [10.213, 5.317, 1.543], [7.475, 2.035, 9.696], [1.726, 3.487, 8.257], [10.527, 8.934, 7.54], [6.409, 7.246, 3.921], [10.138, 4.836, 7.345], [6.23, 2.127, 4.477], [3.599, 2.12, 7.601], [10.026, 0.319, 4.277], [3.453, 9.811, 0.81], [6.709, 4.272, 0.475], [1.05, 7.324, 2.944], [0.426, 0.358, 9.771], [7.627, 10.053, 3.199], [10.106, 5.595, 3.977], [5.424, 0.744, 10.163], [7.987, 6.621, 1.422], [3.994, 8.153, 9.358], [5.29, 6.325, 1.25], [7.683, 4.633, 2.91], [9.71, 8.588, 1.938], [8.898, 2.815, 1.157], [9.013, 7.869, 4.181], [9.249, 0.38, 0.916], [4.769, 4.761, 3.1], [0.416, 2.801, 10.42], [8.764, 7.144, 7.589], [10.148, 2.31, 8.2], [7.385, 4.302, 7.425], [7.012, 8.947, 8.74], [2.405, 10.188, 8.386], [5.578, 9.635, 4.662], [7.951, 9.487, 6.147], [1.308, 0.832, 6.621], [2.866, 1.469, 9.949], [3.865, 3.082, 4.823], [4.333, 3.167, 1.144], [0.76, 5.888, 9.391], [6.43, 6.552, 9.181], [8.6, 0.224, 8.603], [1.209, 9.969, 2.231], [0.352, 2.772, 3.29], [6.501, 1.593, 7.112], [3.826, 4.883, 6.955], [3.357, 9.283, 6.01], [3.859, 1.297, 3.052], [6.307, 1.888, 1.959], [2.81, 6.786, 1.123], [2.237, 4.243, 1.864], [9.217, 8.355, 9.896], [8.779, 4.727, 9.719], [6.053, 4.639, 5.374], [1.79, 4.766, 4.55], [3.366, 6.621, 4.878], [5.368, 3.579, 9.097], [1.167, 8.816, 5.014], [5.055, 10.082, 8.024], [1.933, 7.533, 7.936]], "Ti": [[3.8, 10.32, 9.561], [0.789, 4.446, 2.915], [3.632, 3.786, 8.322], [0.111, 6.82, 7.835], [1.448, 6.64, 4.654], [7.402, 8.913, 4.485], [10.334, 9.417, 0.346], [3.776, 5.203, 1.109], [5.415, 8.125, 8.198], [6.308, 5.889, 2.658], [9.385, 1.596, 10.084], [0.046, 4.112, 9.031], [6.974, 3.043, 6.011], [1.572, 9.529, 6.772], [7.505, 7.701, 10.405], [9.617, 6.848, 2.544], [6.93, 4.748, 9.099], [2.442, 8.513, 1.83], [4.215, 4.814, 5.154], [4.398, 8.217, 5.014], [8.499, 4.52, 1.111], [6.768, 0.573, 8.659], [2.38, 7.004, 9.654], [5.853, 2.566, 0.232], [1.498, 1.458, 8.621], [8.701, 9.066, 7.73], [0.023, 9.352, 3.661], [4.932, 2.747, 3.112]]}}, "structure_relaxed_by_dft": {"cubic_cell_side_angstrom": 10.541, "positions_angstrom": {"La": [[4.419, 0.91, 5.877], [8.458, 1.784, 3.174], [8.416, 5.837, 5.678], [1.973, 1.704, 1.502], [5.411, 10.126, 2.179], [0.424, 2.922, 5.915]], "O": [[1.343, 8.366, 0.043], [6.582, 8.816, 0.734], [3.358, 5.234, 9.816], [8.641, 3.141, 5.338], [0.314, 6.711, 6.035], [3.7, 8.576, 3.148], [5.409, 7.529, 6.515], [10.217, 5.316, 1.55], [7.475, 2.037, 9.684], [1.732, 3.453, 8.251], [10.522, 8.943, 7.546], [6.444, 7.229, 3.939], [10.16, 4.822, 7.327], [6.217, 2.13, 4.482], [3.63, 2.112, 7.595], [10.026, 0.358, 4.303], [3.449, 9.824, 0.81], [6.731, 4.258, 0.447], [1.072, 7.315, 2.939], [0.44, 0.37, 9.783], [7.632, 10.076, 3.2], [10.1, 5.615, 3.965], [5.436, 0.752, 10.168], [8.0, 6.609, 1.423], [3.985, 8.148, 9.358], [5.318, 6.277, 1.238], [7.669, 4.599, 2.892], [9.716, 8.6, 1.944], [8.896, 2.819, 1.14], [9.038, 7.902, 4.17], [9.248, 0.387, 0.911], [4.759, 4.771, 3.112], [0.413, 2.824, 10.414], [8.774, 7.122, 7.636], [10.143, 2.293, 8.207], [7.386, 4.307, 7.409], [7.003, 8.942, 8.757], [2.408, 10.177, 8.395], [5.586, 9.617, 4.654], [7.943, 9.426, 6.17], [1.326, 0.824, 6.629], [2.879, 1.482, 9.933], [3.858, 3.094, 4.829], [4.336, 3.19, 1.137], [0.77, 5.885, 9.383], [6.42, 6.545, 9.181], [8.596, 0.217, 8.61], [1.209, 9.981, 2.238], [0.345, 2.767, 3.271], [6.512, 1.581, 7.104], [3.833, 4.88, 6.97], [3.363, 9.277, 6.007], [3.843, 1.312, 3.058], [6.289, 1.907, 1.965], [2.843, 6.812, 1.108], [2.246, 4.26, 1.893], [9.198, 8.382, 9.913], [8.788, 4.742, 9.705], [6.057, 4.648, 5.363], [1.757, 4.756, 4.591], [3.347, 6.617, 4.879], [5.373, 3.58, 9.1], [1.155, 8.828, 5.016], [5.054, 10.073, 8.032], [1.921, 7.546, 7.925]], "Ti": [[3.809, 10.331, 9.554], [0.792, 4.449, 2.929], [3.634, 3.761, 8.327], [0.125, 6.814, 7.819], [1.431, 6.637, 4.654], [7.416, 8.914, 4.477], [10.336, 9.433, 0.349], [3.787, 5.199, 1.104], [5.408, 8.107, 8.203], [6.317, 5.866, 2.681], [9.377, 1.603, 10.07], [0.064, 4.112, 9.02], [6.97, 3.046, 6.007], [1.579, 9.504, 6.788], [7.49, 7.698, 10.412], [9.629, 6.867, 2.53], [6.934, 4.751, 9.088], [2.449, 8.528, 1.83], [4.215, 4.829, 5.166], [4.398, 8.21, 5.019], [8.517, 4.529, 1.085], [6.766, 0.563, 8.65], [2.379, 7.002, 9.672], [5.858, 2.568, 0.226], [1.504, 1.445, 8.607], [8.7, 9.045, 7.76], [0.012, 9.385, 3.678], [4.914, 2.764, 3.115]]}}, "run_times": ["melt and quench on the learned potential PET-MAD-S 1.6, 6 runs (99 atoms): 5,981 to 8,918 s each on 4 vCPUs (AMD EPYC, Intel Xeon).", "r²SCAN+rVV10 relaxation in VASP, 6 runs (99 atoms): 430 to 1,816 s each on 16 vCPUs (AMD EPYC, Intel Xeon).", "r²SCAN response to a field in VASP, 4 runs (99 atoms): 1,876 to 2,862 s each on 16 vCPUs (AMD EPYC, Intel Xeon).", "r²SCAN+rVV10 force constants in VASP, 4 runs (99 atoms): 866 to 1,878 s each on 16 vCPUs (AMD EPYC, Intel Xeon).", "r²SCAN+rVV10 elastic constants in VASP, 6 runs (99 atoms): 1,166 to 3,799 s each on 16 vCPUs (AMD EPYC).", "HSE06 levels in VASP, 4 runs (99 atoms): 238 to 409 s each on 16 vCPUs (AMD EPYC, Intel Xeon).", "r²SCAN optical spectrum in VASP, 4 runs (99 atoms): 798 to 1,253 s each on 16 vCPUs (AMD EPYC, Intel Xeon)."]}